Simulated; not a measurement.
{"material": "amorphous Be₀.₈Si₀.₂O₁.₂ on monolayer WS₂", "family": "amorphous insulators on monolayer channels", "design": {"channel": "WS2", "host": "Be", "guest": "Si", "share": 0.2, "nitrogen": 0}, "what": "one periodic stack of amorphous Be₀.₈Si₀.₂O₁.₂ and monolayer WS₂, with two interfaces", "formula": "Be56W12H8O88S24Si14", "method": "A stack is periodic, with one perfect trigonal prismatic sheet of 12 formula units between the two faces of a film of the insulator. The film was melted and quenched alone by the learned potential PET-MAD, with every mass set to 25 u, and four hydrogens on each face, which extra anions balance (two H₂O in an oxide). Restraints kept it within 21 Å, the anions apart, and each hydrogen on an anion near its face. That potential, with D3's dispersion, laid the sheet on the film and set the stack's height. Then r²SCAN+rVV10 relaxed its atoms for up to about eight steps at Γ, and r²SCAN at one other k-point lined up the sheet and the film's middle by the potentials at their atoms. The insulator's edges are medians over 6 cells of the glass alone, which PET-MAD quenched and r²SCAN relaxed. They are from PBE0 with 1/ε∞ of exact exchange, in one snapshot of PET-MAD's zero-point and 300 K vibrations. The sheet is cut from the 2H crystal, as r²SCAN+rVV10 relaxes that. Its edges are the free sheet's in HSE06, each moved as spin–orbit coupling moves r²SCAN's. The code is our DFT code, but for the crystal, the spin–orbit shifts and the glass's ε∞, which are VASP's.", "check_against_measurements": {"summary": "This method failed its check, against 20 barriers for holes by photoemission on MoS₂ and WS₂ of one or more layers. A change of insulator was 1.31 eV off (root mean square), where 0.5 was allowed and predicting no change gives 1.28. The values were 1.0 eV off, and the worst, one each of TiO₂ and ZnO, 2.5 eV. Three changes of channel on silica were 0.95 eV off, against 0.57. Six conduction edges by internal photoemission were from 0.4 eV too low to 1.4 eV too high. These figures are from before hydrogen was tethered to the anions in the melt. The channel's gap, which the barrier for electrons subtracts, is unchecked, as are the density, the permittivity and the bonds.", "properties": {}}, "caveats": ["The barriers rest on the dipoles of the film's faces, which the potential and the assumed amount of hydrogen set, and the standard errors leave that out. The potential feels no long-range field, and nothing keeps a film unpolarised. So a stack's barriers are for the film's middle, between faces whose own can differ by 2 eV. An insulator that is grown on a sheet may meet it quite differently, and its screening of the sheet's gap isn't included.", "A stack has a gap if r²SCAN gives it over 0.3 eV at its one k-point. The others are averaged in, and the mean is unsound if they are the majority.", "By our own rule, a cell is partly crystallised if its cations' strongest Bragg peak is over half a perfect crystal's. Glassy ones have 0.15 to 0.4 of it, and some lie between.", "The hybrid's gaps of these glasses can miss those of real films by about 2 eV either way. Silica's is 9.9 eV against a measured 8.9 (Afanas'ev and Stesmans, 2000).", "The quick quench leaves defects in some films, such as molecules of water, or silicon with under four anions."], "this_stack": {"electron_barrier_ev": 2.673, "hole_barrier_ev": 3.592, "r2scan_gap_at_one_k_point_ev": 2.441}, "mean_of_all_stacks": {"electron_barrier_ev": 2.983, "hole_barrier_ev": 3.281, "percent_with_a_gap": 100.0}, "partly_crystallised": false, "strongest_bragg_peak_of_the_cations": 0.209, "closest_pair_across_without_hydrogen": {"atoms": "S–Be", "angstrom": 2.69}, "hydrogens_on_no_anion": 0, "oxygens_with_two_or_more_hydrogens": 0, "silicons_with_under_four_anions": 0, "quench_ps": 15.3, "structure_from_learned_potential": {"lattice_angstrom": [[10.97, 0.0, 0.0], [-5.485, 9.5, 0.0], [0.0, 0.0, 25.027]], "sites_fractional": [["W", 0.1868, 0.6576, 0.0601], ["S", 0.8532, 0.3259, 0.9962], ["S", 0.8515, 0.3242, 0.1214], ["W", 0.3521, 0.991, 0.0582], ["S", 0.0206, 0.6561, 0.9985], ["S", 0.0188, 0.6585, 0.122], ["W", 0.1843, 0.1567, 0.0577], ["S", 0.8521, 0.8243, 0.9965], ["S", 0.8522, 0.8246, 0.1214], ["W", 0.3515, 0.4902, 0.0589], ["S", 0.0174, 0.1578, 0.996], ["S", 0.0195, 0.1577, 0.1212], ["W", 0.5193, 0.8248, 0.0594], ["S", 0.1856, 0.492, 0.9969], ["S", 0.1859, 0.4901, 0.122], ["W", 0.5187, 0.325, 0.0574], ["S", 0.1846, 0.9889, 0.9956], ["S", 0.1863, 0.9921, 0.1205], ["W", 0.6855, 0.6579, 0.0588], ["S", 0.3513, 0.325, 0.9954], ["S", 0.3511, 0.3218, 0.1199], ["W", 0.8521, 0.9914, 0.0589], ["S", 0.5184, 0.6579, 0.9967], ["S", 0.5184, 0.6567, 0.1213], ["W", 0.6868, 0.1586, 0.0581], ["S", 0.3525, 0.8233, 0.9972], ["S", 0.3532, 0.8268, 0.1217], ["W", 0.8518, 0.4905, 0.0594], ["S", 0.5191, 0.1575, 0.9953], ["S", 0.5199, 0.1597, 0.1188], ["W", 0.019, 0.8246, 0.059], ["S", 0.6874, 0.4928, 0.9962], ["S", 0.6835, 0.4902, 0.121], ["W", 0.0186, 0.3243, 0.0591], ["S", 0.6851, 0.9906, 0.9964], ["S", 0.6858, 0.9931, 0.1214], ["O", 0.9029, 0.3713, 0.778], ["O", 0.3147, 0.6243, 0.3686], ["O", 0.438, 0.2569, 0.2873], ["O", 0.4552, 0.4515, 0.2251], ["Be", 0.5165, 0.2861, 0.5202], ["O", 0.3531, 0.0005, 0.3181], ["Be", 0.0164, 0.7344, 0.3795], ["O", 0.6692, 0.9315, 0.5945], ["O", 0.314, 0.8432, 0.4098], ["O", 0.3025, 0.9083, 0.5997], ["Be", 0.002, 0.4476, 0.7243], ["Be", 0.7343, 0.8046, 0.4044], ["O", 0.1833, 0.8948, 0.8077], ["O", 0.3262, 0.3453, 0.5759], ["O", 0.7484, 0.4344, 0.4222], ["Be", 0.2425, 0.1104, 0.6901], ["O", 0.9322, 0.023, 0.2647], ["O", 0.5977, 0.6113, 0.8362], ["Be", 0.271, 0.9031, 0.3657], ["O", 0.1429, 0.0061, 0.5672], ["O", 0.6541, 0.5998, 0.7364], ["Be", 0.2063, 0.0832, 0.5073], ["O", 0.3013, 0.0768, 0.743], ["O", 0.3464, 0.4301, 0.3196], ["O", 0.0991, 0.4116, 0.5517], ["O", 0.9762, 0.7276, 0.8915], ["O", 0.1677, 0.1533, 0.8078], ["Be", 0.1842, 0.342, 0.5899], ["O", 0.2226, 0.3841, 0.4133], ["O", 0.8614, 0.6018, 0.8002], ["Be", 0.5383, 0.5316, 0.7803], ["Be", 0.4194, 0.3063, 0.6061], ["Be", 0.6988, 0.5136, 0.5787], ["Si", 0.3254, 0.7082, 0.4244], ["O", 0.8938, 0.7585, 0.7074], ["O", 0.4044, 0.8618, 0.7689], ["Be", 0.1252, 0.6517, 0.6907], ["Be", 0.9011, 0.723, 0.8396], ["Be", 0.1219, 0.9862, 0.4069], ["O", 0.1966, 0.2284, 0.2489], ["Be", 0.3469, 0.3782, 0.5129], ["Be", 0.5784, 0.5849, 0.2435], ["Be", 0.9605, 0.2646, 0.3107], ["Be", 0.8205, 0.5967, 0.4086], ["O", 0.8987, 0.1294, 0.7999], ["Be", 0.0055, 0.8529, 0.5837], ["O", 0.2406, 0.7899, 0.2492], ["O", 0.9638, 0.5375, 0.6863], ["Be", 0.8595, 0.2093, 0.7533], ["O", 0.2177, 0.2468, 0.7088], ["Be", 0.2755, 0.2677, 0.7673], ["O", 0.6911, 0.0647, 0.7442], ["Be", 0.0572, 0.2002, 0.8129], ["Be", 0.156, 0.7512, 0.587], ["Si", 0.931, 0.3655, 0.5511], ["Be", 0.6396, 0.148, 0.4769], ["O", 0.1651, 0.579, 0.7383], ["Be", 0.4776, 0.8027, 0.8086], ["Si", 0.636, 0.5765, 0.4892], ["O", 0.122, 0.8821, 0.3665], ["O", 0.845, 0.412, 0.5944], ["O", 0.0867, 0.3949, 0.3291], ["O", 0.1131, 0.1126, 0.3892], ["O", 0.9248, 0.4457, 0.4968], ["O", 0.6137, 0.6741, 0.5311], ["O", 0.215, 0.4384, 0.6454], ["O", 0.756, 0.5494, 0.5188], ["O", 0.4719, 0.8713, 0.672], ["Si", 0.7916, 0.3318, 0.2655], ["O", 0.8931, 0.5119, 0.2592], ["Be", 0.7053, 0.7418, 0.2983], ["O", 0.724, 0.6281, 0.2697], ["Be", 0.8677, 0.9908, 0.3217], ["Be", 0.6989, 0.7749, 0.8265], ["Si", 0.2761, 0.954, 0.257], ["O", 0.2201, 0.7495, 0.8866], ["Si", 0.3056, 0.0521, 0.5872], ["O", 0.7549, 0.3192, 0.33], ["O", 0.0172, 0.7412, 0.6177], ["Be", 0.2893, 0.4793, 0.8077], ["O", 0.0983, 0.9921, 0.6672], ["Be", 0.5388, 0.8073, 0.6333], ["Be", 0.0834, 0.8079, 0.4795], ["O", 0.0682, 0.1953, 0.6211], ["O", 0.1928, 0.8222, 0.7014], ["Be", 0.0978, 0.0719, 0.2544], ["O", 0.1348, 0.3673, 0.8219], ["Be", 0.7578, 0.8624, 0.6069], ["Si", 0.6835, 0.0698, 0.5674], ["O", 0.8816, 0.637, 0.3502], ["O", 0.1327, 0.9569, 0.2547], ["Si", 0.13, 0.2252, 0.4336], ["O", 0.6583, 0.286, 0.2297], ["Si", 0.3512, 0.3394, 0.2685], ["Si", 0.7369, 0.674, 0.6804], ["O", 0.6133, 0.1402, 0.6016], ["Be", 0.8937, 0.4887, 0.8102], ["Si", 0.8295, 0.1086, 0.4124], ["O", 0.9042, 0.9066, 0.5926], ["Be", 0.4296, 0.1591, 0.3335], ["Si", 0.1168, 0.2901, 0.6763], ["O", 0.7394, 0.9424, 0.4325], ["O", 0.6717, 0.7629, 0.6541], ["O", 0.6107, 0.0137, 0.5063], ["Be", 0.3172, 0.8366, 0.6538], ["Be", 0.2889, 0.6876, 0.7683], ["O", 0.5778, 0.7238, 0.2643], ["O", 0.2069, 0.6734, 0.632], ["O", 0.4755, 0.7601, 0.4522], ["Be", 0.9053, 0.5696, 0.6369], ["Be", 0.7439, 0.0131, 0.792], ["Be", 0.0208, 0.4063, 0.8243], ["O", 0.21, 0.2249, 0.4881], ["Si", 0.6807, 0.2915, 0.387], ["O", 0.1303, 0.9594, 0.4664], ["Be", 0.6759, 0.2957, 0.5958], ["O", 0.9692, 0.1959, 0.4473], ["Be", 0.2056, 0.5075, 0.505], ["O", 0.5013, 0.4119, 0.4886], ["O", 0.5743, 0.359, 0.5846], ["Be", 0.4602, 0.6281, 0.5473], ["O", 0.3562, 0.1634, 0.637], ["O", 0.3753, 0.1365, 0.5308], ["O", 0.9897, 0.5022, 0.8593], ["Be", 0.2044, 0.0418, 0.793], ["Be", 0.5397, 0.9537, 0.7241], ["O", 0.8454, 0.8093, 0.8119], ["Be", 0.2744, 0.9165, 0.7525], ["O", 0.3602, 0.6443, 0.813], ["O", 0.6358, 0.8707, 0.8197], ["O", 0.6471, 0.274, 0.502], ["O", 0.8681, 0.12, 0.3491], ["O", 0.8844, 0.2585, 0.2585], ["Be", 0.8338, 0.6005, 0.2931], ["Be", 0.7726, 0.4262, 0.4863], ["O", 0.1877, 0.5995, 0.4624], ["O", 0.5146, 0.2074, 0.3846], ["O", 0.9858, 0.681, 0.4389], ["Be", 0.0534, 0.835, 0.6782], ["O", 0.4305, 0.6746, 0.6005], ["Be", 0.0483, 0.6047, 0.4812], ["Be", 0.5992, 0.8923, 0.4689], ["O", 0.3983, 0.0614, 0.2178], ["O", 0.7783, 0.8417, 0.3453], ["Be", 0.0643, 0.6472, 0.8847], ["O", 0.383, 0.4215, 0.7839], ["O", 0.7221, 0.1764, 0.4205], ["O", 0.9886, 0.2901, 0.7075], ["O", 0.8432, 0.194, 0.5509], ["O", 0.3453, 0.5202, 0.5102], ["O", 0.1052, 0.7299, 0.5257], ["Be", 0.0413, 0.0402, 0.619], ["O", 0.7118, 0.6617, 0.4319], ["Be", 0.2852, 0.5924, 0.6265], ["Si", 0.2387, 0.4571, 0.3552], ["O", 0.7526, 0.5752, 0.6348], ["Be", 0.8282, 0.6975, 0.7644], ["Be", 0.5013, 0.2063, 0.2383], ["H", 0.909, 0.0868, 0.2462], ["H", 0.277, 0.7753, 0.2162], ["H", 0.9928, 0.5472, 0.2647], ["H", 0.4961, 0.7272, 0.2753], ["H", 0.2077, 0.8573, 0.8391], ["H", 0.2758, 0.7069, 0.8779], ["H", 0.0262, 0.816, 0.9099], ["H", 0.5239, 0.581, 0.8621]]}, "structure_after_r2scan": {"lattice_angstrom": [[10.97, 0.0, 0.0], [-5.485, 9.5, 0.0], [0.0, 0.0, 25.027]], "sites_fractional": [["W", 0.2114, 0.6311, 0.0566], ["S", 0.8779, 0.2986, 0.9931], ["S", 0.8761, 0.2976, 0.1188], ["W", 0.3768, 0.9645, 0.0553], ["S", 0.0443, 0.6294, 0.9944], ["S", 0.0431, 0.6312, 0.1188], ["W", 0.2099, 0.1307, 0.0557], ["S", 0.8753, 0.7994, 0.9942], ["S", 0.8771, 0.798, 0.1191], ["W", 0.3767, 0.4641, 0.0566], ["S", 0.0429, 0.1317, 0.9935], ["S", 0.0443, 0.1316, 0.1191], ["W", 0.5442, 0.7987, 0.0565], ["S", 0.2108, 0.4649, 0.9936], ["S", 0.2107, 0.4645, 0.1196], ["W", 0.5437, 0.298, 0.0553], ["S", 0.2094, 0.9642, 0.9926], ["S", 0.2097, 0.9636, 0.1178], ["W", 0.7102, 0.6312, 0.0561], ["S", 0.3764, 0.2983, 0.9931], ["S", 0.3767, 0.2959, 0.1184], ["W", 0.8767, 0.9654, 0.0566], ["S", 0.543, 0.6313, 0.9937], ["S", 0.5443, 0.6318, 0.1189], ["W", 0.7108, 0.1317, 0.0554], ["S", 0.378, 0.7971, 0.9937], ["S", 0.3775, 0.7996, 0.1191], ["W", 0.876, 0.4638, 0.0561], ["S", 0.5438, 0.1313, 0.9924], ["S", 0.5443, 0.1311, 0.1171], ["W", 0.043, 0.7978, 0.0558], ["S", 0.7108, 0.4655, 0.9929], ["S", 0.7094, 0.4643, 0.1186], ["W", 0.0439, 0.2986, 0.0564], ["S", 0.7104, 0.9641, 0.9933], ["S", 0.7105, 0.9662, 0.1192], ["O", 0.8986, 0.3771, 0.7792], ["O", 0.3141, 0.6273, 0.3685], ["O", 0.4344, 0.2621, 0.2856], ["O", 0.4483, 0.4589, 0.2253], ["Be", 0.5113, 0.2933, 0.5209], ["O", 0.3443, 0.006, 0.3165], ["Be", 0.0094, 0.7394, 0.3792], ["O", 0.6638, 0.9376, 0.5946], ["O", 0.3012, 0.8424, 0.4065], ["O", 0.298, 0.9144, 0.6], ["Be", 0.9971, 0.4538, 0.7256], ["Be", 0.7286, 0.8119, 0.4052], ["O", 0.1792, 0.9001, 0.8086], ["O", 0.3213, 0.3528, 0.5767], ["O", 0.7417, 0.4408, 0.422], ["Be", 0.2371, 0.1161, 0.6911], ["O", 0.9273, 0.0321, 0.2658], ["O", 0.5938, 0.6176, 0.8379], ["Be", 0.2608, 0.9074, 0.3635], ["O", 0.1382, 0.0117, 0.5677], ["O", 0.6494, 0.6066, 0.7377], ["Be", 0.2016, 0.0889, 0.5078], ["O", 0.2964, 0.0811, 0.7434], ["O", 0.3427, 0.431, 0.3208], ["O", 0.0919, 0.4176, 0.552], ["O", 0.9748, 0.7303, 0.8925], ["O", 0.1638, 0.1586, 0.8088], ["Be", 0.1786, 0.3483, 0.5904], ["O", 0.2207, 0.3878, 0.4144], ["O", 0.8586, 0.6069, 0.8008], ["Be", 0.5347, 0.5379, 0.7824], ["Be", 0.4142, 0.3133, 0.6069], ["Be", 0.6967, 0.5184, 0.5795], ["Si", 0.3181, 0.7119, 0.4234], ["O", 0.8892, 0.7648, 0.7084], ["O", 0.4001, 0.8673, 0.7698], ["Be", 0.121, 0.657, 0.6915], ["Be", 0.899, 0.7274, 0.8409], ["Be", 0.1137, 0.9908, 0.4073], ["O", 0.1916, 0.2333, 0.2489], ["Be", 0.3405, 0.385, 0.5137], ["Be", 0.5696, 0.5926, 0.2445], ["Be", 0.9552, 0.2713, 0.312], ["Be", 0.8126, 0.6024, 0.4082], ["O", 0.894, 0.1348, 0.801], ["Be", 0.0003, 0.8598, 0.5847], ["O", 0.2256, 0.7924, 0.2482], ["O", 0.9596, 0.5427, 0.6868], ["Be", 0.8548, 0.2147, 0.7544], ["O", 0.2116, 0.2526, 0.7098], ["Be", 0.2688, 0.2753, 0.7686], ["O", 0.6866, 0.0714, 0.745], ["Be", 0.0522, 0.2043, 0.8147], ["Be", 0.1508, 0.7566, 0.587], ["Si", 0.9238, 0.3713, 0.5511], ["Be", 0.6315, 0.1541, 0.4769], ["O", 0.1614, 0.5853, 0.739], ["Be", 0.4734, 0.8084, 0.8098], ["Si", 0.6301, 0.5842, 0.4896], ["O", 0.1126, 0.8884, 0.3659], ["O", 0.8377, 0.418, 0.5945], ["O", 0.0834, 0.3984, 0.331], ["O", 0.099, 0.1146, 0.3908], ["O", 0.9172, 0.4506, 0.4966], ["O", 0.6075, 0.6844, 0.5301], ["O", 0.2093, 0.4445, 0.646], ["O", 0.7497, 0.5563, 0.5193], ["O", 0.4673, 0.878, 0.6728], ["Si", 0.7876, 0.3381, 0.2655], ["O", 0.8848, 0.5181, 0.2584], ["Be", 0.699, 0.7492, 0.2991], ["O", 0.7181, 0.6375, 0.2691], ["Be", 0.8632, 0.9988, 0.3229], ["Be", 0.696, 0.7812, 0.8285], ["Si", 0.2677, 0.959, 0.2549], ["O", 0.2197, 0.7543, 0.8864], ["Si", 0.3012, 0.0583, 0.5877], ["O", 0.7518, 0.3275, 0.33], ["O", 0.0125, 0.7473, 0.6179], ["Be", 0.2853, 0.485, 0.8095], ["O", 0.0929, 0.9981, 0.6678], ["Be", 0.5339, 0.8146, 0.6339], ["Be", 0.0813, 0.8136, 0.4793], ["O", 0.0628, 0.2016, 0.6217], ["O", 0.1876, 0.8277, 0.7019], ["Be", 0.0904, 0.0772, 0.2534], ["O", 0.1305, 0.372, 0.8229], ["Be", 0.7522, 0.8683, 0.6073], ["Si", 0.6769, 0.0759, 0.5677], ["O", 0.8738, 0.6428, 0.3499], ["O", 0.1238, 0.9608, 0.2526], ["Si", 0.1217, 0.2302, 0.435], ["O", 0.6533, 0.2876, 0.2298], ["Si", 0.3464, 0.3441, 0.2681], ["Si", 0.7319, 0.6805, 0.6816], ["O", 0.6072, 0.1459, 0.6024], ["Be", 0.8899, 0.4937, 0.8124], ["Si", 0.8232, 0.1159, 0.4132], ["O", 0.8989, 0.9135, 0.5928], ["Be", 0.4247, 0.1646, 0.332], ["Si", 0.1113, 0.2963, 0.6771], ["O", 0.7334, 0.9496, 0.4335], ["O", 0.6674, 0.7701, 0.655], ["O", 0.6032, 0.0203, 0.5068], ["Be", 0.3127, 0.8428, 0.6544], ["Be", 0.2842, 0.6932, 0.7698], ["O", 0.5651, 0.727, 0.2685], ["O", 0.2019, 0.6795, 0.6325], ["O", 0.4671, 0.7686, 0.4527], ["Be", 0.9017, 0.5788, 0.6383], ["Be", 0.7392, 0.0187, 0.7927], ["Be", 0.0154, 0.4095, 0.826], ["O", 0.2016, 0.2291, 0.4895], ["Si", 0.675, 0.298, 0.3865], ["O", 0.1292, 0.9655, 0.4664], ["Be", 0.6696, 0.3015, 0.5984], ["O", 0.9626, 0.2059, 0.4481], ["Be", 0.1982, 0.5128, 0.5049], ["O", 0.4951, 0.4195, 0.4894], ["O", 0.5694, 0.3654, 0.5856], ["Be", 0.4541, 0.6359, 0.5474], ["O", 0.3508, 0.1698, 0.6374], ["O", 0.3705, 0.1433, 0.5313], ["O", 0.9859, 0.5059, 0.8611], ["Be", 0.2014, 0.0479, 0.794], ["Be", 0.5346, 0.9592, 0.7255], ["O", 0.8417, 0.8136, 0.8137], ["Be", 0.2691, 0.9217, 0.7532], ["O", 0.3558, 0.6498, 0.8144], ["O", 0.632, 0.8762, 0.82], ["O", 0.6399, 0.2805, 0.5015], ["O", 0.8609, 0.1268, 0.3499], ["O", 0.8828, 0.2675, 0.2592], ["Be", 0.8279, 0.6086, 0.2923], ["Be", 0.7653, 0.4321, 0.4861], ["O", 0.1798, 0.602, 0.461], ["O", 0.5089, 0.2124, 0.3833], ["O", 0.9802, 0.6871, 0.4388], ["Be", 0.0491, 0.8418, 0.6793], ["O", 0.4256, 0.681, 0.6013], ["Be", 0.0415, 0.6089, 0.4806], ["Be", 0.5931, 0.8982, 0.4701], ["O", 0.3921, 0.0649, 0.2163], ["O", 0.7729, 0.849, 0.346], ["Be", 0.0631, 0.6507, 0.8873], ["O", 0.3788, 0.4274, 0.7852], ["O", 0.7157, 0.1833, 0.4209], ["O", 0.9827, 0.296, 0.7081], ["O", 0.8364, 0.1997, 0.551], ["O", 0.3382, 0.5268, 0.5108], ["O", 0.1013, 0.7337, 0.5256], ["Be", 0.0358, 0.0468, 0.6197], ["O", 0.7058, 0.668, 0.4321], ["Be", 0.2805, 0.5987, 0.6275], ["Si", 0.236, 0.4596, 0.3562], ["O", 0.7481, 0.5824, 0.6357], ["Be", 0.8244, 0.7031, 0.766], ["Be", 0.4961, 0.2101, 0.2364], ["H", 0.9041, 0.0963, 0.2475], ["H", 0.2918, 0.7779, 0.2279], ["H", 0.9863, 0.5597, 0.2571], ["H", 0.4833, 0.7227, 0.2844], ["H", 0.2036, 0.8623, 0.84], ["H", 0.2748, 0.7116, 0.8768], ["H", 0.022, 0.8176, 0.9119], ["H", 0.5214, 0.5887, 0.8645]]}, "definitions": "The barrier for holes is the channel's valence edge less the insulator's, and that for electrons is the insulator's conduction edge less the channel's. By our own rule, the glass's valence edge passes over one filled level for every 20 anions, which in oxides usually puts it 0.2 to 0.7 eV under the highest, and with nitrogen can put it further. Its conduction edge passes over up to as many empty levels that are spread over fewer than ten atoms.", "run_times": ["r²SCAN and HSE06 on the channel in our DFT code, 2 runs (3 to 12 atoms): 22 to 28 s each on 16 vCPUs (AMD EPYC, Intel Xeon).", "melt, quench and vibrations of the glass with PET-MAD, 6 runs (143 atoms): 2,353 to 3,556 s each on 4 vCPUs (AMD EPYC).", "r²SCAN relaxation of the glass in our DFT code, 6 runs (143 atoms): 131 to 321 s each on 16 vCPUs (AMD EPYC, Intel Xeon).", "levels of the glass in our DFT code, once with HSE06 and twice with dielectric-dependent PBE0, 6 runs (143 atoms): 154 to 404 s each on 16 vCPUs (AMD EPYC, Intel Xeon).", "melt and quench of the film with PET-MAD, 16 runs (166 atoms): 2,643 to 6,066 s each on 4 vCPUs (AMD EPYC).", "relaxation of the sheet on the film with PET-MAD and D3, 16 runs (202 atoms): 219 to 972 s each on 4 vCPUs (AMD EPYC, Intel Xeon).", "r²SCAN+rVV10 relaxation of the stack in our DFT code, 16 runs (202 atoms): 45 to 207 s each on 16 vCPUs (AMD EPYC, Intel Xeon)."]}